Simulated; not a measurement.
{"formula": "Ni31Si12", "space_group": "P321", "property": "the elastic constants, and the bulk, shear and Young's moduli", "method": {"name": "small strains, starting from the crystal as relaxed in vdW-DF3-opt2", "program": "VASP 6.6.1", "run_in": "vdW-DF3-opt2", "as_run": ["VASP strained the relaxed crystal, in vdW-DF3-opt2."], "in_general": "The cell is strained slightly along each independent direction, its atoms are relaxed, and the elastic constants are read from the stresses, in the ground state's own method and magnetic order. The moduli are Hill's means for a dense polycrystal at 0 K. They say how a perfect crystal gives at first, and nothing of when it yields or breaks. Our DFT code, VASP or ABINIT gives the forces and stresses, and our own scripts fit the constants to them. Outside our DFT code they also relax the atoms, and they correct VASP's stress for its cutoff."}, "notes": ["VASP strained the relaxed crystal, in vdW-DF3-opt2."], "structure": {"cell": {"a": 6.638, "c": 12.221}, "sites": [["Ni", "1a", 0, 0, 0], ["Ni", "2c", 0, 0, 0.4029], ["Ni", "2d", "1/3", "2/3", 0.067], ["Ni", "2d", "1/3", "2/3", 0.5723], ["Ni", "6g", 0.0343, 0.3578, 0.195], ["Ni", "6g", 0.0376, 0.7026, 0.6975], ["Ni", "6g", 0.0611, 0.6924, 0.9035], ["Ni", "6g", 0.0775, 0.4105, 0.4044], ["Si", "2c", 0, 0, 0.2072], ["Si", "2d", "1/3", "2/3", 0.2742], ["Si", "2d", "1/3", "2/3", 0.7756], ["Si", "3e", 0.3513, 0, 0], ["Si", "3f", 0.6812, 0, 0.5]], "relaxed_in": "vdW-DF3-opt2", "starting_structure": "a measured one from the Crystallography Open Database"}, "values": {"bulk_modulus_in_GPa": 209, "shear_modulus_in_GPa": 67, "Young's_modulus_in_GPa": 182}, "notes_on_the_results": {"notes": ["Elastic constants in GPa (atoms relaxed under strains of about 2%, x along a and y in the plane of a and b): C₁₁ = 312, C₁₂ = 172, C₁₃ = 152, C₃₃ = 306, C₄₄ = 59.2, C₁₄ = −1.9.", "A polycrystal, by Hill's mean: bulk modulus 209 GPa, shear modulus 67.3 GPa, Young's modulus 182 GPa, Poisson's ratio 0.35."]}, "run_times": {"this_calculation": ["The learned potential PET-OMat, finite-difference Hessian to precondition DFT's relaxation, 4 runs (43 atoms): 22 to 25 s each on 4 vCPUs (AMD EPYC), summing to 93 s.", "VASP, vdW-DF3-opt2 relaxation in a fixed cell for the elastic constants, 4 runs (43 atoms, 405 k-points): from 9.0 h (7 steps) to 11 h (8 steps) on 32 vCPUs, summing to 43 h.", "Together these used 1364 vCPU-hours."]}}